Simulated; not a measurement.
{"formula": "HfTi2Ni4As4", "space_group": "Pm", "property": "orbital make-up of the electronic states", "method": {"name": "r²SCAN, with Löwdin's projections of the states", "program": "our DFT code", "known_error": "In our tests on 61 crystals, our DFT code and VASP agreed within 0.05 eV on a centre and 1 point on a share nine times in ten, but another choice of orbitals often changes a share by 10 to 60% of itself, and typically moves a centre by 0.1 eV, or by 0.3 for an early metal's d and 0.7 for a metal's p."}, "notes": ["Our DFT code projects the states on free atoms' orbitals, made orthogonal by Löwdin's method, and our own script averages over energy, so counts and shares are approximate.", "A shell's centre is the mean energy of the middle 80% of its filled states, over all its element's atoms, and its marks are the means around their 10% and 90% points. Its count includes its share of the bonds, so a formally empty shell has one too.", "Energies are from the Fermi level, and states are counted down to −12 eV, or −17 for Hf 5d, Ti 3d, As 4s and As 4p. A shell may have gaps between its marks, so its centre is a mean and needn't be a level. Weight in a distant band can pull a mark far out, and the centre too.", "Densities of states are of both spins, and are converged to about 5%, except beside narrow peaks and in dips. Those at the Fermi level are averaged over about 0.1 eV, so beside a steep edge they take in its tail.", "The rest of the states lies in shells that aren't named, such as most elements' outer s, or in no orbital, as between the atoms. Most metals' empty p shells aren't projected on, so their neighbours' counts and shares take in part of that weight.", "These states are calculated without spin–orbit coupling, which would split Hf 5d."], "structure": {"cell": {"a": 6.206, "b": 3.721, "c": 7.096, "beta": 90.11}, "sites": [["Hf", "1a", 0, 0, 0], ["Ti", "1b", 0.0615, 0.5, 0.3761], ["Ti", "1b", 0.5503, 0.5, 0.5032], ["Ni", "1a", 0.3824, 0, 0.2493], ["Ni", "1a", 0.8954, 0, 0.629], ["Ni", "1b", 0.1505, 0.5, 0.7457], ["Ni", "1b", 0.6753, 0.5, 0.1292], ["As", "1a", 0.2786, 0, 0.5778], ["As", "1a", 0.7663, 0, 0.3195], ["As", "1b", 0.3021, 0.5, 0.0613], ["As", "1b", 0.7547, 0.5, 0.8048]], "relaxed_in": "r²SCAN", "starting_structure": "a calculated one from the Open Quantum Materials Database"}, "values": {"filled_shells": {"Hf 5d": {"electrons_per_atom": 3.2, "centre_eV": -3.45, "lower_mark_eV": null, "upper_mark_eV": -0.9}, "Ti 3d": {"electrons_per_atom": 3.0, "centre_eV": -2.39, "lower_mark_eV": -6.4, "upper_mark_eV": -0.6}, "Ni 3d": {"electrons_per_atom": 8.9, "centre_eV": -2.41, "lower_mark_eV": -4.3, "upper_mark_eV": -1.1}, "As 4s": {"electrons_per_atom": 1.6, "centre_eV": -12.39, "lower_mark_eV": -13.3, "upper_mark_eV": -8.6}, "As 4p": {"electrons_per_atom": 3.9, "centre_eV": -4.59, "lower_mark_eV": -6.7, "upper_mark_eV": -1.6}}, "states_at_the_fermi_level_per_eV_per_atom": 0.21, "mean_states_per_eV_per_atom_in_ranges_from_the_fermi_level": {"−1.5 to 0 eV": 0.64, "−0.3 to 0 eV": 0.15, "0 to 0.3 eV": 0.6, "0 to 1.5 eV": 0.69}, "shares_at_the_fermi_level_percent": {"Ti 3d": 41, "Ni 3d": 33, "As 4p": 12, "Hf 5d": 10, "As 4s": 1, "the rest": 4}, "states_at_the_fermi_level_per_eV_per_atom_of_its_element": {"Hf 5d": 0.22, "Ti 3d": 0.46, "Ni 3d": 0.19, "As 4s": 0.006, "As 4p": 0.067}}, "ground_state": {"method": "r²SCAN", "program": "our DFT code", "energy_above_hull_meV_per_atom": 0, "magnetic_order": "none"}, "notes_on_the_results": {"notes": ["Part of Hf 5d lies far down, among the s bands, which pull its lower mark down to −9.0 eV, so that isn't given as a value.", "Within 1.5 eV of the Fermi level the density of states, per eV and atom and averaged over about 0.1 eV, is highest (1.06) at −0.70 eV. Within 1.5 eV of the Fermi level it is lowest (0.15) at −0.10 eV."]}, "run_times": {"this_property": ["Our DFT code, r²SCAN single point with density of states (11 atoms, 300 k-points, 1,980-point k-mesh for the density of states): 1.8 min on 16 vCPUs (AMD EPYC)."]}}